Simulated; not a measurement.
{"material": "Pd₃P on c-BN(110)", "family": "contacts to nitride semiconductors", "design": {"semiconductor": "c-BN", "face": "(110)", "contact": "Pd3P"}, "name": "Pd₃P on c-BN(110)", "semiconductor": "c-BN", "semiconductor_face": "(110)", "contact": "Pd3P", "contact_structure": "relaxed from COD 1539070", "contact_space_group": "Pnma", "spin": "none, so any magnetic order is left out", "terminating_element": null, "segregated_element": null, "method": "Periodic cells of alternating semiconductor and contact, each with two interfaces and its own orientation of the contact, which takes the strain. The learned potential PET-MAD chose each cell's endings and arrangement. Our DFT code then relaxed all but the semiconductor's middle in r²SCAN (PAW, 480 eV). A barrier joins r²SCAN's Fermi level to the bulk's HSE06 band edges through the electrostatic potential in that middle, with spin–orbit coupling in the valence edge. It and the interface energy are means of the cell's two interfaces. The interface energy is against the bulk semiconductor and the strained contact, whose strain energy is the learned potential's, at the chemical potentials given, which are in the middle of any range that is left free, and against the pure element for any added atoms. That with no reservoir has each cell at the potentials that favour it least, of those that the two crystals allow. A relaxation has settled once its forces are under 0.12 eV/Å and the next step promises under 0.03 eV, or once they are under 0.35 eV/Å and two steps have gained under 0.03 eV.", "check_against_measurements": {"summary": "This method failed its comparison with measurements on such contacts. Against published electron barriers of 13 contacts on GaN and AlN, it was 1.16 eV off (root mean square), though studies of n-type and p-type layers differ by more than that among themselves. Within one study, the difference between two contacts was 1.00 eV off, which is worse than the 0.42 eV of predicting none. AlGaN₂, BN, most compounds and interface energies are unchecked. That comparison came before the search was made to favour stoichiometric faces, and a rerun of most of its cases was still worse than predicting none. The calculated gaps of GaN and AlN are 3.15 and 5.61 eV, against a measured 3.43 (Liu et al., MRS Proceedings) and 6.02 (Physical Review B 82, 075208, 2010). So these values are this method's, and aren't known to be a real contact's.", "properties": {}}, "notes": ["with one cell, the barrier is that of the arrangement found, and another search could give a different one", "every interface is clean and at 0 K; the search lets the outer 3 to 4 Å of each crystal mix, which for a reactive metal can take up most or all of the contact, as that may be only 11 Å thick", "the search is short and can miss the lowest arrangement, and the barriers have no image lowering or band bending", "the k-mesh is shifted to leave out the zone's centre, so states at a band's very edge aren't sampled; a negative barrier means that the Fermi level lies in the band, and its size is rough", "VASP supplied the band edges' small steps from the k-mesh to the true extrema, and the spin–orbit shift", "in choosing the cells, any more or less N than a stoichiometric face has was priced at whichever end of the semiconductor's range of chemical potentials favours it least"], "electron_barrier_eV": 3.04, "hole_barrier_eV": 2.74, "hse06_band_gap_eV": 5.78, "interface_energy_J_per_m2": 3.64, "interface_energy_with_no_reservoir_J_per_m2": 3.64, "values_are": "means over the cells", "cells_without_a_result": 0, "barrier_standard_error_eV": 0.27, "barrier_standard_error_is": "from the 0.27 eV by which such a contact's cells usually scatter", "chemical_potentials_against_the_elements_eV": {"B": -1.32, "N": -1.32, "Pd": -0.35, "P": -1.04}, "cells": [{"contact_face": "(100)", "contact_strains_percent": [-2.1, -3.2], "area_angstrom2": 36.9, "formula": "B64N64P8Pd24", "electron_barrier_eV": 3.04, "hole_barrier_eV": 2.74, "interface_energy_J_per_m2": 3.64, "k_mesh": [6, 4, 1], "largest_force_eV_per_angstrom": 0.327, "relaxation_settled": true, "thickest_mixed_layer_angstrom": 0.0, "contact_atoms": 32, "contact_atoms_over_3.6_angstrom_from_the_semiconductors": 20, "structure_from_the_learned_potential": {"lattice_angstrom": [[5.11, 0.0, 0.0], [0.0, 7.227, 0.0], [-0.66, -1.81, 33.964]], "species": ["Pd", "Pd", "P", "Pd", "Pd", "Pd", "Pd", "P", "Pd", "B", "N", "N", "N", "N", "B", "B", "B", "B", "N", "N", "B", "B", "N", "B", "N", "N", "B", "N", "N", "N", "B", "B", "B", "B", "N", "B", "N", "B", "B", "N", "N", "B", "B", "B", "N", "B", "N", "N", "N", "N", "N", "N", "N", "B", "B", "B", "B", "N", "N", "N", "N", "B", "B", "B", "B", "N", "N", "N", "N", "B", "B", "B", "B", "N", "N", "N", "N", "B", "B", "B", "B", "N", "N", "N", "N", "B", "B", "B", "B", "N", "N", "N", "N", "B", "B", "B", "B", "N", "N", "N", "N", "B", "B", "B", "B", "B", "N", "N", "B", "B", "N", "B", "N", "B", "B", "B", "N", "N", "N", "N", "B", "N", "B", "N", "B", "B", "N", "N", "B", "B", "B", "B", "N", "N", "N", "N", "B", "Pd", "P", "Pd", "Pd", "Pd", "Pd", "P", "Pd", "Pd", "P", "Pd", "Pd", "Pd", "Pd", "P", "Pd", "Pd", "P", "Pd", "Pd", "Pd", "Pd", "P"], "cartesian_positions_angstrom": [[4.097, 1.068, -13.986], [2.844, 4.715, -13.661], [1.23, 1.079, -13.093], [0.095, 6.008, -12.884], [0.23, 3.271, -12.769], [2.578, 6.976, -11.765], [2.797, 2.594, -11.759], [3.832, 4.667, -11.51], [0.028, 0.785, -11.075], [3.841, 5.477, -9.58], [2.553, 6.294, -9.57], [0.008, 6.326, -9.549], [2.559, 2.609, -9.547], [0.002, 2.643, -9.521], [3.852, 1.91, -9.39], [1.262, 1.912, -9.385], [1.28, 5.633, -9.356], [2.569, 3.618, -8.335], [1.278, 4.503, -8.349], [3.842, 4.499, -8.336], [5.107, 3.616, -8.324], [2.56, -0.001, -8.311], [3.838, 0.868, -8.288], [5.11, -0.012, -8.274], [1.275, 0.876, -8.272], [2.557, 2.708, -7.023], [3.832, 5.409, -7.018], [-0.001, 2.714, -7.016], [2.554, 6.314, -7.022], [5.11, 6.309, -7.008], [1.279, 5.415, -6.992], [1.278, 1.814, -6.991], [3.835, 1.805, -6.992], [2.558, 3.619, -5.742], [3.834, 4.515, -5.751], [0.002, 3.613, -5.734], [1.28, 4.516, -5.744], [2.557, -0.001, -5.734], [0.0, -0.002, -5.733], [3.833, 0.9, -5.74], [1.277, 0.905, -5.74], [3.835, 5.424, -4.467], [3.832, 1.807, -4.461], [1.278, 5.43, -4.462], [2.558, 6.327, -4.467], [1.281, 1.808, -4.457], [2.556, 2.712, -4.473], [-0.0, 2.707, -4.464], [-0.003, 6.331, -4.467], [3.832, 4.517, -3.194], [3.832, 0.903, -3.194], [1.278, 4.517, -3.194], [1.278, 0.903, -3.194], [0.0, 0.0, -3.194], [0.0, 3.613, -3.194], [2.555, 0.0, -3.194], [2.555, 3.613, -3.194], [0.0, 6.323, -1.916], [0.0, 2.71, -1.916], [2.555, 6.323, -1.916], [2.555, 2.71, -1.916], [1.278, 1.807, -1.916], [1.278, 5.42, -1.916], [3.832, 1.807, -1.916], [3.832, 5.42, -1.916], [1.278, 0.903, -0.639], [1.278, 4.517, -0.639], [3.832, 0.903, -0.639], [3.832, 4.517, -0.639], [2.555, 3.613, -0.639], [2.555, 7.227, -0.639], [5.11, 3.613, -0.639], [5.11, 7.227, -0.639], [2.555, 2.71, 0.639], [2.555, 6.323, 0.639], [0.0, 2.71, 0.639], [0.0, 6.323, 0.639], [3.832, 5.42, 0.639], [3.832, 1.807, 0.639], [1.278, 5.42, 0.639], [1.278, 1.807, 0.639], [3.832, 4.517, 1.916], [3.832, 0.903, 1.916], [1.278, 4.517, 1.916], [1.278, 0.903, 1.916], [0.0, 0.0, 1.916], [0.0, 3.613, 1.916], [2.555, 0.0, 1.916], [2.555, 3.613, 1.916], [0.0, 6.323, 3.194], [0.0, 2.71, 3.194], [2.555, 6.323, 3.194], [2.555, 2.71, 3.194], [1.278, 1.807, 3.194], [1.278, 5.42, 3.194], [3.832, 1.807, 3.194], [3.832, 5.42, 3.194], [1.278, 0.907, 4.464], [1.278, 4.518, 4.468], [3.833, 0.907, 4.465], [3.83, 4.518, 4.472], [-0.001, 3.614, 4.462], [0.001, 0.004, 4.466], [2.555, 3.614, 4.462], [2.558, 0.002, 4.469], [1.28, 1.808, 5.729], [-0.001, 2.707, 5.74], [2.557, 2.71, 5.741], [3.833, 1.804, 5.737], [1.281, 5.424, 5.738], [-0.003, 6.32, 5.752], [3.828, 5.425, 5.742], [2.555, 6.322, 5.751], [2.553, 3.619, 6.99], [0.0, -0.001, 6.998], [0.004, 3.616, 6.988], [1.277, 4.523, 7.014], [3.83, 0.889, 7.021], [1.277, 0.894, 7.006], [3.833, 4.516, 7.023], [2.553, -0.015, 7.02], [0.0, 2.684, 8.275], [1.281, 1.801, 8.274], [2.552, 2.678, 8.281], [3.828, 1.808, 8.304], [1.285, 5.431, 8.324], [2.553, 6.309, 8.34], [0.002, 6.313, 8.347], [3.826, 5.424, 8.345], [0.003, 0.217, 9.352], [0.018, 3.721, 9.389], [2.533, 3.721, 9.389], [1.273, 4.459, 9.527], [1.273, 0.915, 9.548], [3.829, 4.415, 9.559], [3.842, 0.884, 9.564], [2.554, 0.062, 9.586], [1.259, 2.595, 11.081], [2.572, 6.479, 11.521], [3.594, 4.403, 11.773], [3.816, 1.546, 11.775], [1.054, 5.081, 12.776], [1.185, 0.587, 12.888], [0.052, 2.888, 13.095], [3.541, 6.514, 13.678], [2.295, 2.875, 13.993], [0.544, 6.462, 14.619], [4.675, 1.518, 14.972], [4.628, 4.241, 14.947], [2.108, 0.626, 15.929], [2.073, 5.123, 15.894], [3.07, 2.865, 16.202], [4.792, 6.494, 16.798], [0.941, 2.879, 17.172], [2.662, 6.478, 17.766], [3.624, 4.24, 18.042], [3.655, 1.511, 18.078], [1.102, 0.628, 19.02], [1.054, 5.131, 18.992], [0.075, 2.846, 19.351]]}, "structure_relaxed_in_r2scan": {"lattice_angstrom": [[5.11, 0.0, 0.0], [0.0, 7.227, 0.0], [-0.677, -1.82, 34.0]], "species": ["Pd", "Pd", "P", "Pd", "Pd", "Pd", "Pd", "P", "Pd", "B", "N", "N", "N", "N", "B", "B", "B", "B", "N", "N", "B", "B", "N", "B", "N", "N", "B", "N", "N", "N", "B", "B", "B", "B", "N", "B", "N", "B", "B", "N", "N", "B", "B", "B", "N", "B", "N", "N", "N", "N", "N", "N", "N", "B", "B", "B", "B", "N", "N", "N", "N", "B", "B", "B", "B", "N", "N", "N", "N", "B", "B", "B", "B", "N", "N", "N", "N", "B", "B", "B", "B", "N", "N", "N", "N", "B", "B", "B", "B", "N", "N", "N", "N", "B", "B", "B", "B", "N", "N", "N", "N", "B", "B", "B", "B", "B", "N", "N", "B", "B", "N", "B", "N", "B", "B", "B", "N", "N", "N", "N", "B", "N", "B", "N", "B", "B", "N", "N", "B", "B", "B", "B", "N", "N", "N", "N", "B", "Pd", "P", "Pd", "Pd", "Pd", "Pd", "P", "Pd", "Pd", "P", "Pd", "Pd", "Pd", "Pd", "P", "Pd", "Pd", "P", "Pd", "Pd", "Pd", "Pd", "P"], "cartesian_positions_angstrom": [[4.139, 1.085, -14.054], [2.902, 4.74, -13.737], [1.26, 1.102, -13.124], [0.116, 6.049, -12.903], [0.128, 3.294, -12.835], [2.63, 6.948, -11.794], [2.671, 2.668, -11.771], [3.788, 4.723, -11.556], [0.097, 0.872, -11.111], [3.849, 5.481, -9.611], [2.553, 6.292, -9.578], [0.016, 6.332, -9.573], [2.553, 2.625, -9.557], [0.003, 2.647, -9.514], [3.846, 1.92, -9.398], [1.263, 1.903, -9.399], [1.278, 5.632, -9.374], [2.567, 3.64, -8.364], [1.281, 4.52, -8.346], [3.841, 4.517, -8.346], [5.108, 3.642, -8.336], [2.562, -0.001, -8.323], [3.834, 0.875, -8.304], [5.108, -0.008, -8.305], [1.282, 0.877, -8.279], [2.558, 2.72, -7.037], [3.834, 5.417, -7.037], [0.0, 2.719, -7.017], [2.558, 6.318, -7.025], [5.111, 6.317, -7.019], [1.281, 5.432, -7.009], [1.279, 1.817, -7.007], [3.834, 1.813, -7.014], [2.56, 3.622, -5.757], [3.835, 4.524, -5.751], [-0.0, 3.62, -5.747], [1.279, 4.523, -5.754], [2.555, -0.003, -5.747], [0.001, -0.002, -5.747], [3.831, 0.902, -5.752], [1.28, 0.907, -5.744], [3.832, 5.417, -4.468], [3.831, 1.809, -4.473], [1.276, 5.417, -4.467], [2.554, 6.317, -4.472], [1.276, 1.812, -4.468], [2.554, 2.717, -4.473], [-0.003, 2.716, -4.467], [-0.001, 6.32, -4.47], [3.832, 4.517, -3.194], [3.832, 0.903, -3.194], [1.278, 4.517, -3.194], [1.278, 0.903, -3.194], [0.0, 0.0, -3.194], [0.0, 3.613, -3.194], [2.555, 0.0, -3.194], [2.555, 3.613, -3.194], [0.0, 6.323, -1.916], [0.0, 2.71, -1.916], [2.555, 6.323, -1.916], [2.555, 2.71, -1.916], [1.278, 1.807, -1.916], [1.278, 5.42, -1.916], [3.832, 1.807, -1.916], [3.832, 5.42, -1.916], [1.278, 0.903, -0.639], [1.278, 4.517, -0.639], [3.832, 0.903, -0.639], [3.832, 4.517, -0.639], [2.555, 3.613, -0.639], [2.555, 7.227, -0.639], [5.11, 3.613, -0.639], [5.11, 7.227, -0.639], [2.555, 2.71, 0.639], [2.555, 6.323, 0.639], [0.0, 2.71, 0.639], [0.0, 6.323, 0.639], [3.832, 5.42, 0.639], [3.832, 1.807, 0.639], [1.278, 5.42, 0.639], [1.278, 1.807, 0.639], [3.832, 4.517, 1.916], [3.832, 0.903, 1.916], [1.278, 4.517, 1.916], [1.278, 0.903, 1.916], [0.0, 0.0, 1.916], [0.0, 3.613, 1.916], [2.555, 0.0, 1.916], [2.555, 3.613, 1.916], [0.0, 6.323, 3.194], [0.0, 2.71, 3.194], [2.555, 6.323, 3.194], [2.555, 2.71, 3.194], [1.278, 1.807, 3.194], [1.278, 5.42, 3.194], [3.832, 1.807, 3.194], [3.832, 5.42, 3.194], [1.28, 0.898, 4.467], [1.279, 4.524, 4.464], [3.832, 0.896, 4.466], [3.838, 4.523, 4.469], [0.004, 3.617, 4.467], [0.001, -0.001, 4.466], [2.558, 3.618, 4.473], [2.556, -0.004, 4.47], [1.282, 1.799, 5.744], [0.004, 2.709, 5.742], [2.56, 2.706, 5.749], [3.837, 1.797, 5.746], [1.278, 5.421, 5.747], [-0.0, 6.331, 5.754], [3.832, 5.424, 5.753], [2.556, 6.325, 5.752], [2.56, 3.616, 7.014], [0.003, 0.011, 7.01], [-0.002, 3.619, 7.008], [1.28, 4.517, 7.016], [3.832, 0.891, 7.027], [1.283, 0.895, 7.018], [3.834, 4.524, 7.032], [2.556, -0.009, 7.039], [-0.003, 2.683, 8.282], [1.284, 1.8, 8.302], [2.561, 2.682, 8.308], [3.83, 1.8, 8.325], [1.287, 5.44, 8.338], [2.552, 6.318, 8.344], [0.003, 6.321, 8.343], [3.824, 5.443, 8.357], [0.003, 0.208, 9.374], [0.015, 3.711, 9.398], [2.548, 3.724, 9.402], [1.28, 4.444, 9.515], [1.265, 0.909, 9.567], [3.836, 4.432, 9.554], [3.838, 0.866, 9.578], [2.541, 0.062, 9.6], [1.185, 2.67, 11.105], [2.604, 6.525, 11.543], [3.717, 4.465, 11.765], [3.762, 1.522, 11.787], [1.154, 5.093, 12.825], [1.166, 0.621, 12.894], [0.023, 2.902, 13.115], [3.492, 6.537, 13.727], [2.254, 2.882, 14.045], [0.508, 6.469, 14.619], [4.623, 1.526, 14.972], [4.611, 4.268, 14.95], [2.057, 0.639, 15.95], [2.057, 5.129, 15.935], [3.04, 2.878, 16.234], [4.817, 6.504, 16.823], [0.901, 2.89, 17.167], [2.677, 6.491, 17.756], [3.662, 4.252, 18.04], [3.66, 1.515, 18.056], [1.106, 0.652, 19.042], [1.094, 5.136, 19.018], [0.099, 2.852, 19.372]]}}], "run_times": ["structure search with the learned potential PET-MAD (160 atoms): 865 s on 16 vCPUs (AMD EPYC).", "r²SCAN relaxation in our DFT code (160 atoms): 340 s on 16 vCPUs (Intel Xeon).", "r²SCAN single point in our DFT code (160 atoms): 722 s on 16 vCPUs (Intel Xeon)."]}